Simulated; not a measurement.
{"formula": "AcHICl", "space_group": "R3m", "property": "band gap", "method": {"name": "HSE06, without phonons or spin–orbit coupling, but for the values that name the coupling", "program": "dft"}, "notes": ["HSE06's band edges were sought on its k-mesh, at points where the ground state's bands lie at or near their edges, and where its own levels pointed to a narrower gap. So a place that symmetry doesn't fix is usually taken from those bands, and is only rough.", "The change that spin–orbit coupling makes to the gap is from HSE06 made self-consistent with it.", "Coordinates of k are in the reciprocal axes of the conventional cell."], "structure": {"cell": {"a": 4.313, "c": 21.191}, "sites": [["Ac", "3a", 0, 0, 0], ["H", "3a", 0, 0, 0.3353], ["I", "3a", 0, 0, 0.7746], ["Cl", "3a", 0, 0, 0.5859]], "relaxed_in": "r²SCAN+rVV10", "starting_structure": "a calculated one from the Alexandria database"}, "values": {"band_gap_eV": 4.87, "gap_type": "indirect", "valence_top_at": "near k = (0, 0.11, 0.58)", "conduction_bottom_at": "zone-boundary point k = (0, 0, 1.5)", "least_direct_gap_eV": 4.94, "least_direct_gap_at": "near k = (0.03, 0.01, 1.5)", "band_gap_with_spin_orbit_eV": 4.56, "least_direct_gap_with_spin_orbit_eV": 4.63}, "ground_state": {"method": "r²SCAN+rVV10", "program": "dft", "energy_above_hull_meV_per_atom": 13, "band_gap_eV": 4.32, "band_gap_with_spin_orbit_eV": 4.05, "magnetic_order": "none"}, "notes_on_the_results": {"on_the_method": {"known_error": "In our tests on ten ionic halides to which it gave 4 to 6 eV, HSE06 was 1.1 to 2.6 eV narrower than the measured band gap."}}, "run_times": {"this_property": ["HSE06 single point with band energies, 2 runs (4 atoms): 10 s (32 k-points, bands at 3 k-points) and 13 s (49 k-points, bands at 5 k-points) on 16 vCPUs (AMD EPYC).", "HSE06+SOC single point with band energies (4 atoms, 32 k-points, bands at 3 k-points): 2.4 min on 16 vCPUs (AMD EPYC).", "Together these used 44 vCPU-minutes."]}}